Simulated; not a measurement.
{"material": "amorphous Be₁O₀.₆₁N₀.₂₆ on 4H-SiC", "family": "amorphous insulators on GaN and silicon carbide", "design": {"channel": "4H-SiC", "host": "Be", "guest": null, "share": 0.5, "nitrogen": 0.3}, "what": "band alignment of amorphous Be₁O₀.₆₁N₀.₂₆ on 4H-SiC(0001)", "method": "The line-up is the mean of 10 stacks in r²SCAN, and the insulator's edges are the median of 6 vibrating cells in dielectric-dependent PBE0. All were quenched with the learned potential PET-MAD. The channel's edges are HSE06's, with spin–orbit coupling. The code is our DFT code, but for the channel's lattice and spin–orbit shift and the permittivity, which are VASP's. The interfaces are abrupt, with no interlayer. A stack has a gap if r²SCAN gives it over 0.3 eV at its one k-point. The others are averaged in, and the barriers are unsound if they are the majority. The optical permittivity is from r²SCAN in VASP.", "check_against_measurements": {"summary": "Barriers for holes were compared with 18 photoemission values from three groups, mostly of simple oxides on GaN. A change of insulator within one group's values was 0.63 eV off, against 1.03 eV for predicting no change, but among the metal oxides alone it was hardly better than predicting no change. Barriers for electrons failed the same check (1.6 eV off, no better than no change), and oxynitrides, the interface's own dipole and the other properties are unchecked.", "properties": {"barrier for holes": {"bar": "missed, with an error in a change of 0.63 eV, where 0.5 was allowed and predicting no change gives 1.03", "least_change_taken_as_resolved": "0.65 eV"}}, "failed": {"barrier for electrons": "an error in a change of 1.63 eV, against a bar of 0.50 and 1.60 for predicting no change"}}, "known_limit": "Against 12 measured cases on GaN and SiC, ten of this method's conduction edges were within about 0.8 eV, as often high as low. MgO's was about 3 eV too low, and that of an oxide of Al and Ti 1.5 eV too high. So a change in the barrier for electrons between insulators was no better than predicting none.", "caveats": ["By our own rule, a cell is partly crystallised if its cations' strongest Bragg peak is over half a perfect crystal's. Glassy ones have 0.15 to 0.4 of it, and some lie between.", "The hybrid's gaps of these glasses can miss those of real films by about 2 eV either way. Silica's is 9.9 eV against a measured 8.9 (Afanas'ev and Stesmans, 2000), and MgO's barriers on GaN are 2.3 eV for holes and 0.1 for electrons, against a measured 1.2 and 2.8 (Supardan and colleagues, 2019)."], "percent_of_stacks_with_a_gap": 100.0, "channel_gap_ev": 3.137, "values": {"electron_barrier_ev": 1.659, "hole_barrier_ev": 1.789, "insulator_gap_ev": 6.585, "density_g_cm3": 2.335, "optical_permittivity": 3.076}, "standard_errors_of_sampling": {"electron_barrier_ev": 0.138, "hole_barrier_ev": 0.122, "insulator_gap_ev": 0.084, "density_g_cm3": 0.017, "optical_permittivity": 0.021}, "partly_crystallised_but_counted_with_the_rest": {"stacks": "0 of 10", "cells_of_the_glass": "0 of 6"}, "definitions": "The barrier for holes is the channel's valence edge less the insulator's, and that for electrons is the insulator's conduction edge less the channel's. By our own rule, the glass's valence edge passes over one filled level for every 20 anions, which in oxides usually puts it 0.2 to 0.7 eV under the highest, and with nitrogen can put it further. Its conduction edge passes over up to as many empty levels that are spread over fewer than ten atoms.", "run_times": ["r²SCAN and HSE06 on the channel's crystal in our DFT code (8 atoms): 8 s on 16 vCPUs (Intel Xeon).", "melt, quench and vibrations of the glass with PET-MAD, 6 runs (161 atoms): 1,662 to 3,516 s each on 4 vCPUs (AMD EPYC, Intel Xeon).", "r²SCAN relaxation of the glass in our DFT code, 6 runs (161 atoms): 75 to 212 s each on 16 vCPUs (AMD EPYC).", "levels of the glass in our DFT code, once with HSE06 and twice with dielectric-dependent PBE0, 6 runs (161 atoms): 147 to 275 s each on 16 vCPUs (AMD EPYC).", "melt and quench of the insulator on the channel with PET-MAD, 10 runs (330 atoms): 1,388 to 2,759 s each on 16 vCPUs (AMD EPYC).", "r²SCAN relaxation of the stack in our DFT code, 10 runs (426 atoms): 173 to 332 s each on 16 vCPUs (Intel Xeon)."]}